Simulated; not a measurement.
{"formula": "Sr2NbVO6", "space_group": "I4/m", "property": "refractive index and optical absorption", "method": {"name": "r²SCAN+U by independent particles, moved to HSE06's gap, without excitons, local fields, phonons or spin–orbit coupling", "program": "dft", "known_error": "We have no test on magnets, and in our tests on 54 other crystals with direct gaps over 1.2 eV, it missed the refractive index measured below the gap by 3% on average."}, "notes": ["HSE06 can hold up moments and open a false gap in a compound that is really a metal, as many with one d electron or a mixed valence are.", "The onsets share the error of HSE06's gap. In our tests on seven magnetic oxides of Ti or V, HSE06's gap was 0.9 to 2.2 eV wider than the measured one.", "The remaining notes are on the crystal's structure and ground state.", "In our tests on oxides, the gap in r²SCAN with a U missed measured ones by 0.5 eV on average, and was about as often too wide as too narrow.", "r²SCAN+U can choose the wrong magnetic order, or give one to a crystal that really has none.", "With a U, an order of the d orbitals can distort a crystal far more than it really does."], "caution": "Some of these results are doubtful; see the notes after them.", "structure": {"cell": {"a": 5.546, "c": 8.082}, "sites": [["Sr", "4d", 0, 0.5, 0.25], ["Nb", "2a", 0, 0, 0], ["V", "2b", 0, 0, 0.5], ["O", "4e", 0, 0, 0.2454], ["O", "8h", 0.2149, 0.2863, 0]], "relaxed_in": "r²SCAN+U (U = 1 eV on V)", "starting_structure": "a calculated one from the Alexandria database"}, "values": {"refractive_index_at_long_wavelengths": 2.22, "electronic_permittivity": 4.93, "refractive_index_at_589_nm": 2.33, "refractive_index_at_589_nm_by_polarisation": {"across c": 2.32, "along c": 2.35}, "birefringence_at_long_wavelengths": 0.01, "birefringence_at_589_nm": 0.027, "abbe_number": null, "onset_of_direct_absorption_at_1_per_μm_eV": 3.48, "onset_above_band_gap_eV": 1.76, "onset_of_direct_absorption_at_10_per_μm_eV": 3.58, "direct_absorption_at_589_nm_per_μm": 0.024, "efficiency_of_an_ideal_solar_cell_0.5_μm_thick_by_direct_absorption_percent": 1.6}, "ground_state": {"method": "r²SCAN+U", "program": "dft", "energy_above_hull_meV_per_atom": 0, "magnetic_order": "antiferromagnetic"}, "notes_on_the_results": {"notes": ["Every transition is moved up by 1.17 eV, which makes the least direct gap 1.80 eV, as in HSE06. The band gap in HSE06 is 1.72 eV, and without phonons nothing is absorbed between the two.", "The transition across r²SCAN+U's least direct gap is forbidden or nearly so: its Kane energy 2|p|²/m is under 0.01 eV. The first transition at that point whose mean Kane energy is 1 eV or more lies 1.83 eV higher.", "Direct absorption that is under 1 per μm, but can still matter in a thick piece, begins at the least direct gap of 1.80 eV.", "The polarisations' onsets lie close together: their spread, from where one reaches 1 per μm to where all do, is 0.06 eV.", "Up to 9 eV, the mean ε₂, smoothed, has peaks of 11 at 3.7 eV, 7.1 at 6.5 eV and 4.9 at 7.6 eV.", "Light of 589 nm lies above the direct gap, so the index there is the real part of a complex one, which we haven't tested and which can change fast with the wavelength. The mean index rises by 0.1043 from 656 to 486 nm, for an Abbe number of 12.8, which doesn't count, since the crystal absorbs at or near those wavelengths.", "Sunlight (AM1.5G) offers 21.9 mA/cm² above the band gap of 1.72 eV, of which a film 500 nm thick on a mirror, with no reflection at its front, absorbs 1.3 by direct transitions. With only the radiative loss of a perfect absorber with that gap, a film's efficiency would be 1.6%. That is as uncertain as the absorption near the edge.", "The shift exceeds the gap that it corrects, so the strength of the absorption near the edge is uncertain. Where that absorption is strong, the index is uncertain too, even at long wavelengths. In a magnet one shift for all transitions is crude, and those within an ion's own shell, which colour many such crystals, are missing.", "The remaining notes are on the crystal's structure and ground state.", "The crystal's relaxation began in space group C2/m with 10 atoms in the primitive cell, and ended within 0.03 Å of the higher symmetry of space group I4/m.", "Against the structure on which the magnetic orders were first compared, the lowest one's relaxation strains the crystal by up to 1.7% and shifts atoms by up to 0.21 Å."]}, "run_times": {"this_property": ["HSE06 single point with band energies (20 atoms, 32 k-points, bands at 1 k-point, spin-polarised): 50 s on 16 vCPUs (AMD EPYC).", "r²SCAN+U single point with independent-particle optics, 2 runs (20 atoms, 150 k-points, spin-polarised): 1.7 min (1 k-point for the optics, 66 empty bands) and 45 min (96 empty bands) on 16 vCPUs (AMD EPYC).", "Together these used 13 vCPU-hours."]}}